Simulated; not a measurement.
{"material": "amorphous Al₇₀B₂₅Zr₅ oxide", "nominal_atomic_percent": {"Al": 27.72, "B": 9.9, "O": 60.4, "Zr": 1.98}, "how_its_cells_were_made": "The learned potential PET-MAD-S 1.6 cooled 6 melts of about 101 atoms (starting temperature 3200 to 3600 K) at 89 to 99 K/ps, with its pressure corrected to DFT's, to 45% of their starting temperature, and then to 300 K in a few ps. VASP, in r²SCAN+rVV10 without spin, then relaxed each glass's atoms and volume at 0 K. Springs kept the hot anions from pairing. So fast a quench leaves more disorder than a real glass has, and the composition may really crystallise or unmix.", "cell": "Number 4 of 6. One cell's values scatter about the glass's.", "atoms_in_the_cell": {"Al": 28, "B": 10, "O": 61, "Zr": 2}, "structure": {"method": "A learned potential's quench, last relaxed in r²SCAN+rVV10 by our DFT code.", "cubic_cell_side_angstrom": 10.235, "positions_angstrom": {"Al": [[4.87, 5.86, 3.09], [2.63, 7.1, 7.71], [5.98, 2.53, 3.3], [3.08, 9.08, 0.24], [1.99, 9.92, 8.06], [2.17, 5.53, 2.13], [4.46, 6.34, 10.2], [9.7, 6.62, 3.99], [2.76, 2.17, 9.81], [7.17, 2.11, 6.13], [7.91, 8.61, 1.52], [4.11, 4.14, 8.45], [3.46, 7.74, 4.63], [4.89, 0.79, 8.36], [8.35, 3.97, 7.78], [7.65, 2.41, 0.43], [5.63, 9.35, 3.95], [1.96, 9.72, 2.59], [3.66, 5.13, 5.41], [4.89, 0.88, 1.51], [9.84, 1.13, 6.34], [9.98, 6.42, 6.69], [10.08, 2.06, 9.01], [6.78, 9.52, 7.09], [8.48, 9.73, 9.42], [0.71, 2.42, 1.88], [1.12, 4.91, 9.09], [0.65, 3.87, 4.8]], "B": [[8.79, 3.13, 2.86], [5.66, 9.06, 9.72], [5.72, 4.02, 5.78], [2.22, 2.4, 5.4], [3.48, 3.18, 2.12], [7.54, 6.12, 2.46], [8.4, 6.38, 8.85], [3.63, 0.32, 5.83], [1.26, 9.15, 5.37], [6.63, 4.87, 9.6]], "O": [[5.77, 2.71, 5.11], [3.05, 1.38, 5.15], [4.5, 4.18, 6.72], [1.13, 6.09, 7.71], [5.31, 4.76, 9.81], [7.18, 9.24, 2.95], [7.02, 8.95, 10.22], [6.29, 2.09, 1.42], [0.63, 6.12, 2.76], [3.61, 2.19, 1.19], [8.57, 5.79, 7.58], [6.26, 1.0, 7.2], [9.41, 7.04, 9.37], [3.62, 5.99, 8.69], [5.38, 0.8, 3.28], [2.45, 3.75, 5.08], [0.55, 0.81, 7.9], [6.95, 3.92, 6.62], [2.17, 3.7, 2.21], [8.23, 6.86, 1.47], [6.31, 5.69, 2.1], [5.55, 9.08, 8.27], [10.09, 3.29, 3.38], [2.42, 3.74, 8.93], [3.1, 5.96, 3.84], [0.26, 10.05, 5.25], [4.7, 8.1, 0.08], [9.01, 2.85, 1.51], [8.56, 1.28, 9.66], [2.67, 0.4, 9.57], [7.42, 3.74, 9.42], [3.49, 0.36, 7.2], [3.36, 6.78, 6.13], [1.94, 8.72, 4.2], [4.18, 9.5, 5.19], [7.16, 6.11, 9.4], [5.22, 0.2, 10.08], [9.5, 7.64, 5.53], [2.38, 8.37, 8.91], [8.13, 5.94, 3.65], [5.38, 5.11, 4.82], [8.39, 9.41, 7.72], [10.23, 5.33, 5.32], [9.36, 9.19, 0.61], [1.68, 8.77, 6.6], [6.75, 9.01, 5.41], [1.72, 8.46, 1.32], [3.58, 9.88, 1.83], [4.9, 7.71, 3.6], [0.87, 2.33, 5.72], [0.99, 2.21, 0.14], [3.77, 5.95, 1.51], [1.09, 0.94, 2.66], [4.37, 2.38, 8.85], [8.33, 0.97, 5.26], [9.95, 3.86, 8.72], [8.79, 2.36, 7.17], [1.26, 5.71, 0.42], [4.51, 3.6, 2.88], [9.6, 8.28, 3.04], [7.67, 3.11, 3.52]], "Zr": [[8.6, 9.27, 4.53], [0.07, 7.32, 1.05]]}}, "density": {"method": "The volume that VASP's r²SCAN+rVV10 gave after the learned potential's quench.", "known_error": "It was 4% from the measured density (root mean square) in 45 oxide glasses and dense films.", "g_per_cm3": 3.13}, "thermal_conductivity": {"method": "Calculated by the harmonic theory of Allen and Feldman, in r²SCAN+rVV10 without spin, by our plane-wave PAW DFT code. That relaxed the cell's atoms again at its volume, to 0.003 eV/Å, and found its force constants by perturbation theory, at 500 eV and Γ. They were interpolated to 4×4×4 wavevectors, with the long-ranged forces of the Born charges. A mode's diffusivity sums its couplings to the others by the heat flux, and we gave that sum's delta function a Gaussian's standard deviation of 1.6 meV, which is four spacings of the lower half of the modes. The modes have Bose–Einstein statistics, and the structure is frozen at every temperature. Anharmonicity, the long free paths of sound waves, any electrons' heat and a film's interfaces are left out.", "known_error": "It usually reads low, and it failed its check on films. For about 55 bulk oxide glasses at room temperature, it gave a median 0.8 of the measured value, and 0.65 to 1.1 for eight in ten. About a quarter of those were measured as diffusivities, which we multiplied by our own heat capacities. For 19 oxide and nitride films the median was 0.8 too, but that range was 0.5 to 1.6, and it predicted the changes between one laboratory's films no better than assuming none. In–Zn and In–Ga–Zn oxides read 0.45 to 0.75, and no oxide of Hf or Zr could be checked. Other temperatures are nearly unchecked, and the cold values can be much lower still, as Si₃N₄'s was at 100 K.", "at_300_k_w_per_m_k": 1.27, "along_x_y_and_z_at_300_k_w_per_m_k": [1.32, 1.19, 1.32], "by_temperature_w_per_m_k": {"100 K": 0.498, "150 K": 0.782, "200 K": 0.999, "250 K": 1.16, "300 K": 1.27, "400 K": 1.42, "500 K": 1.51, "600 K": 1.56}}, "dielectric_response": {"method": "Perturbation theory in r²SCAN+rVV10 by our DFT code, on a shifted 2×2×2 mesh, with the ions' part from the harmonic modes at Γ. One soft mode can dominate that part in a cell.", "known_error": "These weren't themselves checked against measurements. In 356 oxide cells both constants were a median 2% above those of a method in VASP, whose static constant erred by about 25% against measured oxides. That one was 1.6 to 1.8 times too high for five of nine films with much La or Zr, and only 0.4 to 0.6 of the four highest measured constants, those of Nb₂O₅, SrTa₂O₆, LaLuO₃ and a bismuth borate.", "electronic_dielectric_constant": 2.83, "static_dielectric_constant": 8.2, "mean_born_charges_e": {"Al": 2.82, "B": 2.26, "O": -1.81, "Zr": 4.51}}, "run_times": ["r²SCAN+rVV10 relaxation, perturbation theory with a field and Allen–Feldman sums in our DFT code (101 atoms): 445 s on 16 vCPUs (AMD EPYC)."]}